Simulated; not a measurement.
{"formula": "Rh2IrIn4", "space_group": "R-3m", "property": "plasma frequency and Fermi velocity", "method": {"name": "r²SCAN", "program": "The DFT code and BoltzTraP2 26.3.1", "known_error": "In our tests on 28 metals, its plasma frequencies missed the measured ones by 13% in the median and were mostly too high, most of all in the magnets Fe and FeSn, at 1.7 and 2.6 times the measured."}, "notes": ["BoltzTraP2 interpolated the bands from 169 irreducible k-points. The sums over the Fermi surface are at 300 K, without spin–orbit coupling. The plasma frequency is Drude's, unscreened. All electrons are taken to have one mean free path λ, which isn't calculated. Correlations that make electrons heavier are left out."], "values": {"plasma_frequency_eV": 4.85, "rms_fermi_velocity_1e5_m_per_s": 5.95, "resistivity_times_mean_free_path_1e-16_ohm_m2": 13.1, "lowest_plasma_frequency_eV": 3.71, "highest_plasma_frequency_eV": 5.33, "resistivity_times_mean_free_path_along_best_axis_1e-16_ohm_m2": 10.5, "resistivity_times_mean_free_path_along_worst_axis_1e-16_ohm_m2": 26.0}, "structure": {"cell": {"a": 4.517, "c": 21.824}, "sites": [["Rh", "6c", 0, 0, 0.2535], ["Ir", "3a", 0, 0, 0], ["In", "6c", 0, 0, 0.1288], ["In", "6c", 0, 0, 0.3801]], "relaxed_in": "r²SCAN", "starting_structure": "a calculated one from the Alexandria database"}, "ground_state": {"method": "r²SCAN", "program": "dft", "energy_above_hull_meV_per_atom": 38, "magnetic_order": "none"}, "notes_on_the_results": {"notes": ["The plasma frequency is 5.33 eV in the ab plane and 3.71 along c, with a root mean square of 4.85. On their own k-mesh, these sums have 0.47 states per eV and atom at the Fermi level.", "The resistivity times λ is 10.5 × 10⁻¹⁶ Ω m² in the ab plane and 26.0 along c, with a harmonic mean of 13.1."]}, "run_times": {"this_property": ["r²SCAN single point with band energies, 2 runs (7 atoms, 392 k-points): 13 s (bands at 80 k-points) and 17 s (bands at 169 k-points) on 4 vCPUs (AMD EPYC).", "r²SCAN single point with band energies (7 atoms, 392 k-points, bands at 320 k-points): 12 s on 16 vCPUs (AMD EPYC).", "BoltzTraP2, band interpolation and Boltzmann transport, 2 runs (7 atoms, 4 bands): 7 s (169 irreducible k-points) and 8 s (80 irreducible k-points) on 4 vCPUs (AMD EPYC).", "Together these used 6.2 vCPU-minutes."]}}